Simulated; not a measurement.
{"formula": "ICl2", "space_group": "P1", "property": "refractive index and optical absorption", "method": {"name": "r²SCAN+rVV10 by independent particles, moved to HSE06's gap, without excitons, local fields, phonons or spin–orbit coupling", "program": "dft", "known_error": "In our tests on 54 crystals with direct gaps over 1.2 eV, it missed the refractive index measured below the gap by 3% on average, while Abbe numbers were about a quarter too high, and absorption near the edge was often only half the measured."}, "notes": ["Local fields would lower the index and the absorption most for light polarised perpendicular to its chains. If p, d or f levels of I form a band edge, spin–orbit coupling mixes them, which can brighten a weak or forbidden transition, though not one that parity forbids, and can shrink the spread between polarisations.", "The onsets share the error of HSE06's gap. In our tests on 150 semiconductors to which it gave 1 to 4 eV, HSE06 missed the measured gap by 0.3 eV on average, and was up to about 1 eV too narrow in ionic ones.", "Coordinates of k are in the reciprocal axes of the conventional cell.", "The remaining notes are on the crystal's structure and ground state.", "The gap of a halide in r²SCAN+rVV10 is typically 25 to 35% too narrow, by our tests.", "With spin–orbit coupling a gap in r²SCAN+rVV10 is usually too narrow, so it needn't be nearer the real one than the gap without."], "caution": "Some of these results are doubtful; see the notes after them.", "structure": {"cell": {"a": 4.178, "b": 6.884, "c": 7.562, "alpha": 83.87, "beta": 91.15, "gamma": 71.62}, "sites": [["I", "1a", 0, 0, 0], ["I", "1a", 0.1638, 0.7002, 0.5247], ["Cl", "1a", 0.0838, 0.2558, 0.7811], ["Cl", "1a", 0.4221, 0.7029, 0.8341], ["Cl", "1a", 0.6464, 0.2378, 0.1796], ["Cl", "1a", 0.9172, 0.6791, 0.2193]], "relaxed_in": "r²SCAN+rVV10", "starting_structure": "a calculated one from the Open Quantum Materials Database"}, "values": {"refractive_index_at_long_wavelengths": 2.2, "electronic_permittivity": 4.86, "refractive_index_at_589_nm": 2.42, "refractive_index_at_589_nm_by_polarisation": {"at 13° from a": 1.98, "at 18° from b": 2.44, "at 21° from c": 2.79}, "birefringence_at_long_wavelengths": 0.591, "birefringence_at_589_nm": 0.81, "abbe_number": null, "onset_of_direct_absorption_at_1_per_μm_eV": 2.73, "onset_above_band_gap_eV": 0.04, "onset_of_direct_absorption_at_10_per_μm_eV": 2.94, "direct_absorption_at_589_nm_per_μm": 0, "efficiency_of_an_ideal_solar_cell_0.5_μm_thick_by_direct_absorption_percent": 8.0}, "ground_state": {"method": "r²SCAN+rVV10", "program": "dft", "energy_above_hull_meV_per_atom": 22, "magnetic_order": "none"}, "notes_on_the_results": {"notes": ["Every transition is moved up by 0.70 eV, which makes the least direct gap 2.70 eV, as in HSE06. That is also its band gap, to within 0.02 eV.", "The transition across r²SCAN+rVV10's least direct gap, at the zone-boundary point k = (0, 0.5, 0.5), is weak: its Kane energy 2|p|²/m is 0.27 eV, as a mean over polarisations. The first transition at that point whose mean Kane energy is 1 eV or more lies 1.51 eV higher.", "Some polarisation reaches 1 per μm at 2.70 eV, and at 2.91 eV all of them do, a spread of 0.20 eV. The first polarisation lies at 30° from b and the last at 38° from c, 80° apart.", "Up to 10 eV, the mean ε₂, smoothed by 0.1 eV, has peaks of 6.5 at 3.3 eV, 7.2 at 4.7 eV and 6.2 at 5.8 eV.", "The mean index rises by 0.2691 from 656 to 486 nm, for an Abbe number of 5.3, which doesn't count, since the crystal absorbs at or near those wavelengths.", "Sunlight (AM1.5G) offers 4.1 mA/cm² above the band gap of 2.69 eV, of which a film 500 nm thick on a mirror, with no reflection at its front, absorbs 3.6. With only the radiative loss of a perfect absorber with that gap, a film's efficiency would be 8.0%.", "Spin–orbit coupling, which is left out, narrows the least direct gap by 0.20 eV, and may move the onsets by as much.", "The remaining notes are on the crystal's structure and ground state.", "The crystal's relaxation moved far from the starting structure.", "Learned potentials relaxed some other structures of this formula and put them higher, and DFT didn't calculate them, so one may still be lower."]}, "run_times": {"this_property": ["HSE06 single point with band energies (6 atoms, 64 k-points, bands at 5 k-points): 17 s on 16 vCPUs (AMD EPYC).", "r²SCAN+rVV10 single point with independent-particle optics (6 atoms, 84 k-points, 67 bands, k·p interpolation between the k-points): 36 s on 4 vCPUs (Intel Xeon).", "r²SCAN+rVV10 single point with independent-particle optics (6 atoms, 84 k-points, 1 k-point for the optics, 13 empty bands): 30 s on 4 vCPUs (Intel Xeon).", "Together these used 8.9 vCPU-minutes."]}}